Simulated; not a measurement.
{"formula": "Ag3Sc3HfS8", "space_group": "C2/m", "property": "Bader charges", "method": {"name": "r²SCAN, with Bader's analysis of the density", "program": "our DFT code", "known_error": "In our tests on over 100 crystals, our DFT code's and VASP's mean charges of an element differed by 0.01 e in the median, and by about 0.3 e at most, in perchlorates, where our DFT code's match a calculation with all the electrons."}, "notes": ["A Bader charge is not an oxidation state: in a salt it's usually smaller, and in an alloy it also counts how the atoms share the space.", "Our own script averages the atoms' charges, and gives any maximum of the density on a bond between two like atoms of a non-metal or metalloid to those atoms.", "The values leave out spin–orbit coupling.", "The remaining notes are on the crystal's structure and ground state.", "r²SCAN puts Cu's and Ag's filled d levels too high, so such a compound's gap is typically 0.6 to 1.1 eV too narrow, and can close."], "caution": "The crystal's structure or ground state is in some doubt; see the notes after the results.", "structure": {"cell": {"a": 13.014, "b": 7.448, "c": 10.083, "beta": 139.42}, "sites": [["Ag", "2a", 0, 0, 0], ["Ag", "4e", 0.25, 0.25, 0], ["Sc", "2c", 0, 0, 0.5], ["Sc", "4f", 0.25, 0.25, 0.5], ["Hf", "2d", 0, 0.5, 0.5], ["S", "4i", 0.0383, 0, 0.2832], ["S", "4i", 0.4615, 0, 0.7126], ["S", "8j", 0.2102, 0.2523, 0.7164]], "relaxed_in": "r²SCAN", "starting_structure": "a calculated one from the Alexandria database"}, "values": {"mean_charges_e": {"Ag": 0.52, "Sc": 1.88, "Hf": 2.28, "S": -1.18}, "mean_basin_volumes_Å3": {"Ag": 20.3, "Sc": 10.1, "Hf": 12.1, "S": 26.7}}, "ground_state": {"method": "r²SCAN", "program": "our DFT code", "energy_above_hull_meV_per_atom": 39, "magnetic_order": "none"}, "notes_on_the_results": {"notes": ["The remaining notes are on the crystal's structure and ground state.", "The crystal's relaxation moved far from the starting structure."]}, "run_times": {"this_property": ["Our DFT code, r²SCAN single point with Bader charges (15 atoms, 5×5×5 k-mesh): 11 s on 16 vCPUs (AMD EPYC)."]}}